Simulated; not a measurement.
{"formula": "Ca3Al2Si3O12", "space_group": "Ia-3d", "property": "the elastic constants, and the bulk, shear and Young's moduli", "method": {"name": "small strains, starting from the crystal as relaxed in SCAN", "program": "VASP 6.6.1", "run_in": "SCAN", "as_run": ["VASP strained the relaxed crystal, in SCAN."], "in_general": "The cell is strained slightly along each independent direction, its atoms are relaxed, and the elastic constants are read from the stresses, in the ground state's own method and magnetic order. The moduli are Hill's means for a dense polycrystal at 0 K. They say how a perfect crystal gives at first, and nothing of when it yields or breaks. Our DFT code, VASP or ABINIT gives the forces and stresses, and our own scripts fit the constants to them. Outside our DFT code they also relax the atoms, and they correct VASP's stress for its cutoff."}, "notes": ["VASP strained the relaxed crystal, in SCAN."], "structure": {"cell": {"a": 11.817}, "sites": [["Ca", "24c", 0.125, 0, 0.25], ["Al", "16a", 0, 0, 0], ["Si", "24d", 0.375, 0, 0.25], ["O", "96h", 0.0383, 0.0452, 0.6511]], "relaxed_in": "SCAN", "starting_structure": "a measured one from the Crystallography Open Database"}, "values": {"bulk_modulus_in_GPa": 174, "shear_modulus_in_GPa": 109, "Young's_modulus_in_GPa": 271}, "notes_on_the_results": {"notes": ["Elastic constants in GPa (atoms relaxed under strains of about 1%): C₁₁ = 332, C₁₂ = 95.6, C₄₄ = 104.", "A polycrystal, by Hill's mean: bulk modulus 174 GPa, shear modulus 109 GPa, Young's modulus 271 GPa, Poisson's ratio 0.24."]}, "run_times": {"this_calculation": ["The learned potential PET-OMat, finite-difference Hessian to precondition DFT's relaxation, 2 runs (80 atoms): 19 s each on 4 vCPUs (AMD EPYC).", "VASP, SCAN relaxation in a fixed cell for the elastic constants, 2 runs (80 atoms, 3×3×3 k-mesh): 28 min (3 steps) and 34 min (4 steps) on 32 vCPUs (AMD EPYC).", "Together these used 33 vCPU-hours."]}}